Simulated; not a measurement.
{"formula": "PbP6N12H4", "space_group": "Fmm2", "property": "electric field gradients and quadrupole couplings", "method": {"name": "r²SCAN", "program": "dft", "known_error": "In our tests on 74 crystals, 83 quadrupole couplings of various elements lay typically 10% from the measured ones, and within 25% four times in five, though small ones can be far off."}, "notes": ["The gradients are for atoms at rest. Vzz is the tensor's principal value of largest size. A coupling is the size of eQVzz/h, for the isotope's tabulated quadrupole moment Q (Stone, IAEA, INDC(NDS)-0833, 2021). A site's number counts its element's sites in the structure's order.", "Spin–orbit coupling is left out, which can move the gradients at and beside Pb. In our tests it moved some heavy elements' by next to nothing, and Bi's in Bi₂Se₃ by over half.", "We haven't compared a gradient at Pb with measurement, so the known error doesn't cover it.", "Our tests had no ²H, and no ¹⁴N in a molecule. Where water or a CH₃, NH₃ or NH₄ group turns, a measured coupling is an average, and can be far smaller.", "The remaining notes are on the crystal's structure and ground state.", "The gap in r²SCAN is typically 20 to 30% too narrow, by our tests.", "With spin–orbit coupling a gap in r²SCAN is usually too narrow, so it needn't be nearer the real one than the gap without."], "caution": "Some of these results are doubtful; see the notes after them.", "values": {"sites": {"Pb": {"Vzz_1e21_V_per_m2": -14.6, "asymmetry": 0.27}, "P1": {"Vzz_1e21_V_per_m2": -2.48, "asymmetry": 0.72}, "P2": {"Vzz_1e21_V_per_m2": 4.82, "asymmetry": 0.17}, "N1": {"Vzz_1e21_V_per_m2": 5.37, "asymmetry": 0.96, "Vzz_axis": "along a", "isotope": "14N", "quadrupole_coupling_size_MHz": 2.65, "highest_NQR_line_MHz": 2.63}, "N2": {"Vzz_1e21_V_per_m2": 6.13, "asymmetry": 0.1, "Vzz_axis": "at 24° to its shortest bond (to P)", "isotope": "14N", "quadrupole_coupling_size_MHz": 3.03, "highest_NQR_line_MHz": 2.35}, "N3": {"Vzz_1e21_V_per_m2": -8.9, "asymmetry": 0.05, "Vzz_axis": "at 83° to the line to its nearest atom, an H", "isotope": "14N", "quadrupole_coupling_size_MHz": 4.4, "highest_NQR_line_MHz": 3.35}, "N4": {"Vzz_1e21_V_per_m2": 5.36, "asymmetry": 0.66, "Vzz_axis": "at 25° to its shortest bond (to P)", "isotope": "14N", "quadrupole_coupling_size_MHz": 2.65, "highest_NQR_line_MHz": 2.43}, "H": {"Vzz_1e21_V_per_m2": 3.38, "asymmetry": 0.17, "isotope": "2H", "quadrupole_coupling_size_MHz": 0.233, "highest_NQR_line_MHz": 0.185}}}, "structure": {"cell": {"a": 8.708, "b": 23.028, "c": 4.949}, "sites": [["Pb", "4a", 0, 0, 0.002], ["P", "8c", 0, 0.2145, 0.4437], ["P", "16e", 0.1633, 0.0984, 0.4918], ["N", "8c", 0, 0.0727, 0.5809], ["N", "8c", 0, 0.2285, 0.125], ["N", "16e", 0.148, 0.1717, 0.5187], ["N", "16e", 0.1993, 0.0788, 0.1858], ["H", "16e", 0.2475, 0.1916, 0.0072]], "relaxed_in": "r²SCAN", "starting_structure": "a guess, made by putting other elements into another crystal's structure, and relaxing or resizing it with learned potentials"}, "ground_state": {"method": "r²SCAN", "program": "dft", "energy_above_hull_meV_per_atom": 0, "magnetic_order": "none"}, "notes_on_the_results": {"notes": ["By Löwdin's projections, N1's p orbital along the axis of Vzz holds 1.30 electrons, and the two across it 1.61 each on average; N2's p orbital along the axis of Vzz holds 1.29 electrons, and the two across it 1.64 each on average; N3's p orbital along the axis of Vzz holds 1.78 electrons, and the two across it 1.36 each on average. These counts move charge from anions to cations, so they compare only between sites with like neighbours, and to about 0.03 electron. In our tests such counts followed large changes of a gradient, but not always those of about 10%.", "Where the asymmetry is near 1, Vzz's sign and axis say little."]}, "run_times": {"this_property": ["r²SCAN single point with electric field gradients (23 atoms, 243 k-points): 6 s on 16 vCPUs (AMD EPYC).", "r²SCAN single point (23 atoms, 243 k-points): 19 s on 16 vCPUs (Intel Xeon).", "Together these used 6.7 vCPU-minutes."]}}